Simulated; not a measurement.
{"formula": "Cs2Ag2PaSe4", "space_group": "C2/m", "property": "orbital make-up of the electronic states", "method": {"name": "r²SCAN+rVV10, with Löwdin's projections of the states", "program": "our DFT code", "known_error": "In our tests on 61 crystals, our DFT code and VASP agreed within 0.05 eV on a centre and 1 point on a share nine times in ten, but another choice of orbitals often changes a share by 10 to 60% of itself, and typically moves a centre by 0.1 eV, or by 0.3 for an early metal's d and 0.7 for a metal's p."}, "notes": ["Our DFT code projects the states on free atoms' orbitals, made orthogonal by Löwdin's method, and our own script averages over energy, so counts and shares are approximate.", "A shell's centre is the mean energy of the middle 80% of its filled states, over all its element's atoms, and its marks are the means around their 10% and 90% points. Its count includes its share of the bonds, so a formally empty shell has one too.", "Energies are from the valence-band top, and states are counted down to −12 eV, or −17 for Cs 5p, Pa 6d and Se 4p. A shell may have gaps between its marks, so its centre is a mean and needn't be a level. Weight in a distant band can pull a mark far out, and the centre too.", "In reality the 5f states of Pa are much changed by spin–orbit coupling and by correlation, which are left out, so their figures are only a rough guide.", "The shares of the highest filled and the lowest empty state are means over any states that are degenerate with them. Those within 0.3 eV can differ, since a flatter band nearby can outweigh that state.", "The rest of the states lies in shells that aren't named, such as most elements' outer s, or in no orbital, as between the atoms. Most metals' empty p shells aren't projected on, so their neighbours' counts and shares take in part of that weight.", "The empty d shell of Cs isn't projected on, so the other atoms' shares take in part of that weight.", "The d shell of Pa is wide enough to take in part of the neighbours' states, so its weight in the filled states can be too high.", "These states are calculated without spin–orbit coupling, which would split Cs 5p and Se 4p.", "The remaining notes are on the crystal's structure and ground state.", "Few compounds of Pa have been made, so a missing competing phase is likelier than usual.", "A partly filled 5f shell has several states in r²SCAN, and a calculation can end in one that is up to 0.1 eV per atom above the lowest, with another gap and another ranking of the magnetic orders.", "r²SCAN puts the filled 5f levels of protactinium too high and the empty ones too low, so the real gap may be much wider than r²SCAN's.", "With spin–orbit coupling a gap in r²SCAN+rVV10 is usually too narrow, so it needn't be nearer the real one than the gap without.", "r²SCAN+rVV10 can choose the wrong magnetic order, or give one to a crystal that really has none."], "caution": "The crystal's structure or ground state is in some doubt; see the notes after the results.", "structure": {"cell": {"a": 15.664, "b": 4.31, "c": 8.422, "beta": 108.76}, "sites": [["Cs", "4i", 0.1364, 0, 0.5688], ["Ag", "4i", 0.3173, 0, 0.0165], ["Pa", "2a", 0, 0, 0], ["Se", "4i", 0.19, 0, 0.1803], ["Se", "4i", 0.4864, 0, 0.2245]], "relaxed_in": "r²SCAN+rVV10", "starting_structure": "a calculated one from the Alexandria database"}, "values": {"filled_shells": {"Cs 5p": {"electrons_per_atom": 6.0, "centre_eV": -9.53, "lower_mark_eV": -9.8, "upper_mark_eV": -9.2}, "Ag 4d": {"electrons_per_atom": 9.8, "centre_eV": -4.52, "lower_mark_eV": -5.4, "upper_mark_eV": -2.6}, "Pa 6d": {"electrons_per_atom": 2.4, "centre_eV": null, "lower_mark_eV": null, "upper_mark_eV": -2.4}, "Pa 5f": {"electrons_per_atom": 1.9, "centre_eV": -0.92, "lower_mark_eV": -3.0, "upper_mark_eV": 0.0}, "Se 4p": {"electrons_per_atom": 4.8, "centre_eV": -3.1, "lower_mark_eV": -5.1, "upper_mark_eV": -1.6}}, "shares_within_0.3_eV_of_the_valence_band_top_percent": {"Pa 5f": 98, "Se 4p": 1, "Ag 4d": 1}, "shares_within_0.3_eV_of_the_conduction_band_bottom_percent": {"Pa 5f": 75, "Pa 6d": 13, "Se 4p": 5, "the rest": 7}, "shares_of_the_highest_filled_state_percent": {"Pa 5f": 98, "Se 4p": 1, "Ag 4d": 1}, "shares_of_the_lowest_empty_state_percent": {"Pa 6d": 63, "Se 4p": 8, "Ag 4d": 1, "the rest": 28}}, "ground_state": {"method": "r²SCAN+rVV10", "program": "our DFT code", "energy_above_hull_meV_per_atom": 0, "magnetic_order": "antiferromagnetic"}, "notes_on_the_results": {"notes": ["Part of Pa 6d lies far down, among the s bands, which pull its lower mark down to −13.4 eV, and can pull its centre too, which comes out at −4.81 eV, so neither is given as a value.", "The highest energy at which Cs 5p holds most of the states is −9.22 eV, and the next band begins 3.55 eV above that.", "The remaining notes are on the crystal's structure and ground state.", "The ground state's moments on protactinium are the spins alone, without the orbital moments that spin–orbit coupling brings. The real moments on protactinium, and their order, may be quite different, or they may vanish.", "The ground state's band edges weren't searched for again with spin–orbit coupling, so its gap with that may be too wide."]}, "run_times": {"this_property": ["Our DFT code, r²SCAN+rVV10 single point with density of states (18 atoms, 4×4×4 k-mesh, 448-point k-mesh for the density of states, spin-polarised): 12 min on 16 vCPUs (Intel Xeon)."]}}